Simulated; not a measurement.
{"formula": "AgI", "space_group": "P6_3mc", "property": "effective masses", "method": {"name": "r²SCAN+rVV10 without spin–orbit coupling or phonons, as the bare bands' conductivity masses, averaged over each edge's carriers at 300 K", "program": "The DFT code and BoltzTraP2 26.3.1", "known_error": "In our tests against HSE06 with spin–orbit coupling, r²SCAN's mean masses were 8% off for the electrons of 12 semiconductors and 13% off for the holes of nine, which were mostly too light."}, "notes": ["A carrier's mass is the harmonic mean over directions.", "The distance to the next band is the least at one k-point, among the states within 0.1 eV of the edge.", "Spin–orbit coupling on its heavy atoms can change the masses markedly.", "Spin–orbit coupling splits a degenerate valence top, and can make the holes' density-of-states mass lighter.", "The remaining notes are on the crystal's structure and ground state.", "A real form can lie above another if it is made at high pressure or temperature. DFT can also misrank two forms, as r²SCAN puts rutile above anatase, and hcp Co above bcc.", "r²SCAN+rVV10 puts Cu's and Ag's filled d levels too high, so such a compound's gap is typically 1 to 2 eV too narrow, and can close.", "With spin–orbit coupling a gap in r²SCAN+rVV10 is usually too narrow, so it needn't be nearer the real one than the gap without."], "structure": {"cell": {"a": 4.605, "c": 7.539}, "sites": [["Ag", "2b", "1/3", "2/3", 0], ["I", "2b", "1/3", "2/3", 0.3742]], "relaxed_in": "r²SCAN+rVV10", "starting_structure": "a measured one from the Crystallography Open Database"}, "values": {"electron_mass_mₑ": 0.21, "electron_masses_by_direction_mₑ": {"in the ab plane": 0.21, "along c": 0.2}, "electron_density_of_states_mass_mₑ": 0.2, "effective_density_of_conduction_states_at_300_K_per_cm3": 2.3e+18, "conduction_bottom_at": "Γ", "distance_to_the_next_conduction_band_eV": 1.2, "hole_mass_mₑ": 1.1, "hole_masses_by_direction_mₑ": {"in the ab plane": 0.96, "along c": 1.4}, "hole_density_of_states_mass_mₑ": 1.7, "effective_density_of_valence_states_at_300_K_per_cm3": 5.4e+19, "valence_top_at": "Γ", "distance_to_the_next_valence_band_eV": 0.0}, "measured": ["Measured on AgI (phase not stated): electron mass 0.53 m_e (weighted average over directions)."], "ground_state": {"method": "r²SCAN+rVV10", "program": "dft", "energy_above_hull_meV_per_atom": 22, "magnetic_order": "none"}, "notes_on_the_results": {"notes": ["Two bands meet at the valence top.", "The remaining notes are on the crystal's structure and ground state.", "The crystal lies 22 meV per atom above another structure of this formula, one from the Materials Project in space group P6_3mc too but with its atoms arranged differently."]}, "run_times": {"this_property": ["r²SCAN+rVV10 single point with band energies, 4 runs (4 atoms, 75 k-points): from 7 s (bands at 25 k-points) to 10 s (bands at 64 k-points) on 4 vCPUs (AMD EPYC), summing to 33 s.", "r²SCAN+rVV10 single point with band energies, 2 runs (4 atoms, 75 k-points, bands at 320 k-points): 10 to 13 s each on 16 vCPUs (AMD EPYC).", "BoltzTraP2, band interpolation and Boltzmann transport (4 atoms, 5 bands, 149 irreducible k-points): 17 s on 4 vCPUs (Intel Xeon).", "Together these used 9.5 vCPU-minutes."]}}